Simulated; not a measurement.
{"formula": "Zn2MnTaO6", "space_group": "P1", "property": "spontaneous polarisation and its reversal", "method": {"name": "r²SCAN+U (U = 1.7 eV on Mn), by the Berry phase along a path from a relaxed non-polar structure, at 0 K", "program": "The DFT code, with our own scripts for that structure, the path, the branch and the barrier", "known_error": "In our tests on 22 ferroelectric phases, the polarisation at 0 K was typically 28% from the one measured at finite temperature and usually too high, by half or more in all five with barriers under 5 meV per atom. At worst it was 6.6 times the measured one in SrBi₂Ta₂O₉ and 3.5 times in Sn₂P₂S₆, or 1.9 and 2.3 times other published values, which we took up only after seeing those misses. No measurement tests the barrier or the field."}, "notes": ["The polarisation is the change from the reference, a non-polar structure halfway to the reversed crystal, on the one branch that the Berry phase follows over 7 points of a path from there to the crystal, which are interpolated and not relaxed. It is the charge that this route carries, and one that moves other atoms, or turns whole molecules, can give another size or the opposite sign.", "The components add as vectors along the cell's oblique axes, and so aren't projections.", "The shifts of the crystal's sites run from the reference to the crystal, and are measured from the mean of the O atoms.", "The reference is the top of the path. Another route could be easier.", "References were sought only in the cell of the crystal's magnetic order. An antipolar order that needs a larger cell wasn't tried, and could lie far lower, even below the crystal.", "The values leave out spin–orbit coupling.", "The remaining notes are on the crystal's structure and ground state.", "In our tests on oxides, the gap in r²SCAN with a U missed measured ones by 0.5 eV on average, and was about as often too wide as too narrow.", "r²SCAN+U can choose the wrong magnetic order, or give one to a crystal that really has none."], "caution": "Some of these results are doubtful; see the notes after them.", "values": {"spontaneous_polarisation_μC_per_cm2": 55.0, "switching_barrier_upper_bound_meV_per_atom": 8.1, "polar_well_depth_upper_bound_meV_per_atom": null, "ideal_switching_field_upper_bound_MV_per_cm": null, "its_components_along_the_axes_μC_per_cm2": {"a": -18.0, "b": 32.5, "c": -63.7}, "quanta_between_branches_μC_per_cm2": {"a": 75.5, "b": 77.5, "c": 80.3}, "shifts_along_the_polarisation_Å": {"Zn1": 0.81, "Zn2": 0.29, "Mn": 0.14, "Ta": 0.17, "O1": 0.06, "O2": -0.15, "O3": -0.03, "O4": 0.04, "O5": 0.07, "O6": 0.0}, "reference_band_gap_eV": 0.99, "reference_energy_above_the_crystal_meV_per_atom": null, "reference_structure": {"space_group": "P-1", "cell": {"a": 5.088, "b": 5.207, "c": 5.392, "alpha": 117.37, "beta": 90, "gamma": 117.78}, "sites": [["Zn", "2i", 0.2625, 0.5432, 0.827], ["Mn", "1a", 0, 0, 0], ["Ta", "1f", 0.5, 0, 0.5], ["O", "2i", 0.1215, 0.8559, 0.2293], ["O", "2i", 0.2465, 0.8693, 0.7527], ["O", "2i", 0.4068, 0.5348, 0.2548]]}}, "structure": {"cell": {"a": 5.063, "b": 5.193, "c": 5.382, "alpha": 63.14, "beta": 89.75, "gamma": 61.9}, "sites": [["Zn", "1a", 0, 0, 0], ["Zn", "1a", 0.499, 0.017, 0.459], ["Mn", "1a", 0.7733, 0.4603, 0.3181], ["Ta", "1a", 0.2698, 0.4644, 0.8115], ["O", "1a", 0.0275, 0.5798, 0.0883], ["O", "1a", 0.1905, 0.9177, 0.6325], ["O", "1a", 0.3734, 0.9916, 0.0978], ["O", "1a", 0.5442, 0.3076, 0.587], ["O", "1a", 0.6637, 0.2978, 0.1038], ["O", "1a", 0.8992, 0.5745, 0.58]], "relaxed_in": "r²SCAN+U (U = 1.7 eV on Mn)", "starting_structure": "a calculated one from the Alexandria database"}, "ground_state": {"method": "r²SCAN+U", "program": "dft", "energy_above_hull_meV_per_atom": 56, "magnetic_order": "antiferromagnetic"}, "notes_on_the_results": {"notes": ["Relaxed with its symmetry held, the reference came out 8.1 meV per atom above the crystal. It is given with its own axes, origin and order of sites.", "The ideal field, which is too unsure to be given as a value, came out as 5.9 MV/cm, from the path's steepest slope of the energy against the polarisation, with the whole crystal turning over at once. Real crystals switch at far lower fields, by moving the walls between domains, if they don't break down first.", "The path has a gap at every point that was calculated.", "With a U this crystal's electrons have several states, which weren't searched again in the reference. That could therefore lie lower, so its energy, the well's depth and the field aren't given as values. Where a reference slides back into the crystal, it is relaxed again from a symmetric filling of the orbitals, which can leave it tens of meV per atom too high."]}, "run_times": {"this_property": ["r²SCAN+U relaxation (20 atoms, 48 k-points, spin-polarised, 9 steps): 28 s on 16 vCPUs (AMD EPYC).", "r²SCAN+U single point (20 atoms, 192 k-points, spin-polarised): 17 s on 16 vCPUs (AMD EPYC).", "r²SCAN+U single point with band energies, 2 runs (20 atoms, 192 k-points, spin-polarised): 24 s (bands at 21 k-points) and 37 s (bands at 133 k-points) on 16 vCPUs (AMD EPYC).", "r²SCAN+U single point with Berry-phase polarisation, 7 runs (20 atoms, 100 k-points, spin-polarised): 16 to 35 s each on 16 vCPUs (AMD EPYC), summing to 3.2 min.", "Together these used 79 vCPU-minutes."]}}